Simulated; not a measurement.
{"material": "amorphous Zn₆₀Sn₄₀ oxide", "nominal_atomic_percent": {"O": 58.33, "Sn": 16.67, "Zn": 25.0}, "how_its_cells_were_made": "The learned potential PET-MAD-S 1.6 cooled 6 melts of about 102 atoms (starting temperature 3100 to 3500 K) at 68 to 77 K/ps, with its pressure corrected to DFT's, to 45% of their starting temperature, and then to 300 K in a few ps. VASP, in r²SCAN+rVV10 without spin, then relaxed each glass's atoms and volume at 0 K. Springs kept the hot anions from pairing. So fast a quench leaves more disorder than a real glass has, and the composition may really crystallise or unmix.", "cell": "Number 4 of 6. One cell's values scatter about the glass's.", "atoms_in_the_cell": {"O": 60, "Sn": 17, "Zn": 26}, "structure": {"method": "A learned potential's quench, last relaxed in r²SCAN+rVV10 by our DFT code.", "cubic_cell_side_angstrom": 10.766, "positions_angstrom": {"O": [[3.94, 3.03, 2.1], [7.74, 8.47, 3.84], [10.06, 4.27, 1.85], [5.95, 0.47, 7.61], [3.29, 10.27, 6.32], [3.5, 5.05, 4.36], [3.11, 7.84, 4.92], [1.02, 0.78, 0.88], [3.9, 2.27, 5.16], [8.36, 9.0, 6.45], [3.91, 0.52, 1.33], [9.76, 6.78, 8.32], [7.28, 0.54, 2.08], [1.69, 2.79, 6.78], [9.29, 1.38, 10.75], [3.8, 2.67, 9.51], [9.84, 1.6, 2.88], [6.56, 3.37, 6.53], [6.98, 8.63, 1.32], [4.6, 8.52, 0.37], [6.35, 5.54, 4.87], [1.15, 9.18, 9.87], [1.54, 3.39, 0.87], [9.46, 3.82, 7.24], [3.83, 10.37, 9.12], [0.22, 0.6, 5.92], [5.55, 8.79, 5.84], [10.24, 9.38, 3.41], [7.76, 0.82, 4.89], [10.72, 6.6, 0.53], [0.55, 1.44, 8.87], [6.78, 3.05, 9.46], [8.67, 1.14, 7.81], [5.17, 10.43, 3.4], [7.95, 6.62, 10.35], [4.93, 7.4, 3.2], [6.42, 5.58, 1.48], [3.45, 7.99, 7.94], [9.8, 9.2, 0.79], [4.91, 5.83, 9.39], [9.51, 6.14, 5.35], [2.77, 5.57, 1.75], [8.79, 6.36, 2.5], [2.32, 0.61, 3.71], [9.53, 4.02, 10.18], [0.92, 3.93, 4.11], [7.22, 5.76, 7.54], [0.28, 8.61, 6.21], [9.37, 9.64, 8.98], [6.42, 8.61, 8.66], [2.11, 8.5, 1.97], [8.64, 3.79, 4.33], [1.83, 5.99, 6.75], [7.58, 3.24, 1.56], [6.33, 0.31, 10.37], [0.75, 6.67, 3.37], [1.53, 4.62, 9.11], [4.33, 4.67, 7.1], [2.5, 6.79, 10.02], [5.96, 2.8, 3.67]], "Sn": [[5.93, 4.45, 8.39], [8.43, 5.11, 0.8], [1.48, 5.36, 0.24], [3.12, 5.93, 8.28], [0.12, 8.03, 2.0], [8.08, 4.77, 6.02], [10.54, 2.43, 1.16], [4.21, 1.44, 3.35], [7.9, 2.09, 3.36], [2.92, 6.92, 3.19], [5.02, 3.95, 5.22], [4.86, 9.53, 7.58], [10.68, 10.72, 10.08], [5.6, 10.1, 1.27], [6.85, 7.13, 2.69], [3.02, 8.74, 9.96], [10.14, 5.12, 3.67]], "Zn": [[7.24, 1.52, 6.59], [9.55, 7.83, 9.98], [8.51, 9.77, 2.25], [7.09, 9.78, 5.13], [8.73, 2.66, 8.99], [10.53, 2.12, 7.04], [2.39, 3.97, 2.88], [9.47, 8.29, 4.94], [6.1, 7.37, 10.25], [2.17, 10.44, 2.0], [1.93, 4.36, 5.72], [7.37, 1.72, 0.36], [5.12, 7.04, 5.19], [7.54, 10.38, 8.81], [9.91, 10.1, 7.04], [2.12, 8.67, 6.44], [4.03, 9.54, 4.63], [5.03, 1.27, 9.18], [3.12, 2.17, 0.45], [7.91, 7.61, 7.75], [0.12, 0.41, 4.05], [2.27, 1.13, 5.93], [10.27, 4.97, 8.64], [2.07, 2.62, 8.66], [0.11, 6.82, 6.8], [5.66, 3.95, 2.01]]}}, "density": {"method": "The volume that VASP's r²SCAN+rVV10 gave after the learned potential's quench.", "known_error": "It was 4% from the measured density (root mean square) in 45 oxide glasses and dense films.", "g_per_cm3": 6.22}, "thermal_conductivity": {"method": "Calculated by the harmonic theory of Allen and Feldman, in r²SCAN+rVV10 without spin, by our plane-wave PAW DFT code. That relaxed the cell's atoms again at its volume, to 0.003 eV/Å, and found its force constants by perturbation theory, at 500 eV and Γ. They were interpolated to 4×4×4 wavevectors, with the long-ranged forces of the Born charges. A mode's diffusivity sums its couplings to the others by the heat flux, and we gave that sum's delta function a Gaussian's standard deviation of 0.95 meV, which is four spacings of the lower half of the modes. The modes have Bose–Einstein statistics, and the structure is frozen at every temperature. Anharmonicity, the long free paths of sound waves, any electrons' heat and a film's interfaces are left out.", "known_error": "It usually reads low, and it failed its check on films. For about 55 bulk oxide glasses at room temperature, it gave a median 0.8 of the measured value, and 0.65 to 1.1 for eight in ten. About a quarter of those were measured as diffusivities, which we multiplied by our own heat capacities. For 19 oxide and nitride films the median was 0.8 too, but that range was 0.5 to 1.6, and it predicted the changes between one laboratory's films no better than assuming none. In–Zn and In–Ga–Zn oxides read 0.45 to 0.75, and no oxide of Hf or Zr could be checked. Other temperatures are nearly unchecked, and the cold values can be much lower still, as Si₃N₄'s was at 100 K.", "cautions": ["Some of these results are doubtful; see the notes after them."], "at_300_k_w_per_m_k": 0.822, "along_x_y_and_z_at_300_k_w_per_m_k": [0.825, 0.87, 0.771], "by_temperature_w_per_m_k": {"100 K": 0.471, "150 K": 0.614, "200 K": 0.711, "250 K": 0.777, "300 K": 0.822, "400 K": 0.876, "500 K": 0.906, "600 K": 0.923}, "notes_on_the_results": {"cautions": ["In this cell, the Bragg reflections are near or over our limit for a glass, so there may be some crystalline order."]}}, "dielectric_response": {"method": "Perturbation theory in r²SCAN+rVV10 by our DFT code, on a shifted 2×2×2 mesh, with the ions' part from the harmonic modes at Γ. One soft mode can dominate that part in a cell.", "known_error": "These weren't themselves checked against measurements. In 356 oxide cells both constants were a median 2% above those of a method in VASP, whose static constant erred by about 25% against measured oxides. That one was 1.6 to 1.8 times too high for five of nine films with much La or Zr, and only 0.4 to 0.6 of the four highest measured constants, those of Nb₂O₅, SrTa₂O₆, LaLuO₃ and a bismuth borate.", "electronic_dielectric_constant": 4.4, "static_dielectric_constant": 15.3, "mean_born_charges_e": {"O": -2.09, "Sn": 4.02, "Zn": 2.18}}, "run_times": ["r²SCAN+rVV10 relaxation, perturbation theory with a field and Allen–Feldman sums in our DFT code (103 atoms): 693 s on 16 vCPUs (AMD EPYC)."]}